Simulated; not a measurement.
{"fragment": "NH2", "formula": "H2N", "covered_by": "CH2CHCHCH2*, 2 in the cell, or 1.8 a nm²", "face": "Mo(110)", "about": "Part of a network of reactions for the thermal atomic layer deposition of Mo on itself. The slab was cut from the crystal at rev-vdW-DF2's lattice (a = 3.149 Å), and is 6.7 Å thick, with its lowest 50% of atoms held. In rev-vdW-DF2's tests of this slab with Cl, CO and an adatom, a finer k-mesh than the energies' moved an energy of adsorption by up to 0.03 eV (1.5%), a wider cell (where the site was the same) by 0.02 eV (0.8%), and more held layers by 0.02 eV (0.9%), where the percentages are of those energies' mean size. ", "method": "Plane-wave PAW DFT in our DFT code. rev-vdW-DF2 made the structures and vibrations, from starts that learned potentials proposed, and r²SCAN+rVV10, optB88-vdW and RPBE are single points on those structures. optB88-vdW is close kin to rev-vdW-DF2, so their agreement shows little. RPBE has no dispersion, so it binds large fragments too weakly, to the slab and to each other. A star marks what is adsorbed. Energies are electronic, with no zero-point energy unless they say so. PET-MAD ran with D3 dispersion. The slab is Mo64, with its lowest 32 atoms held, in a cell of 1.12 nm² by 22.5 Å, with a dipole correction. Its k-mesh is 2×2 shifted for structures and 3×3 for energies, which are extrapolated from a Gaussian smearing of 0.2 eV. Each energy had a search for lower electronic states. rev-vdW-DF2's also tested for a magnet, and the other methods have spin only where it found one. In a bond or a structure the slab's atoms are marked (s) and the layer's (l), and z is from the slab's highest atom under the layer alone. Atoms count as bonded within 1.22 times the sum of their covalent radii plus 0.1 Å, and hollows of different stacking aren't told apart. Wavenumbers are with the slab held still, so by the reduced mass the stretch of a bond to one of its atoms is too low, by up to about half where that atom is much the lighter. The layer is held still too, so the stretch of a heavy atom's bond to one of its light atoms can be several times too low. The layer's copies are spectators, and whatever the equation names is added to them. Every structure has that same count, which stay whole on the slab but are arranged anew, and its energy is taken against the layer alone, as its own search arranged it, which needn't be the lowest way. What is added can squeeze the spectators into the rest of a small cell, which can cost more than on a wide face at this coverage. Only a metal atom that is added, bare or in a complex, may bond to spectators, and not if one of its ligands is their like. Any other bond to one counts as another species, and so as another step. Whether such a layer would form, or last at a process's temperature, isn't tested here.", "the_layer_alone_in_rev-vdW-DF2": {"copies_by_their_bonds": {"C to 2 Mo (×4); H to 1 Mo": 1, "C to 1 Mo; C to 2 Mo (×2); C to 3 Mo; H to 1 Mo (×2)": 1}}, "known_errors": ["Against 9 binding energies of H, O and small molecules on Ru, Rh and Ir, derived from measurements, the mean absolute error was 0.33 eV (29% of the mean size) in rev-vdW-DF2, 0.49 (43%) in r²SCAN+rVV10, 0.33 (29%) in optB88-vdW and 0.29 (25%) in RPBE. In rev-vdW-DF2, all of them were too strong. RPBE's error is mostly that of NH₃ and two alkanes, which it binds too weakly or not at all. In rev-vdW-DF2, 7 differences between them of over 0.2 eV (0.61 on average) were 25% off, and 100% had the right sign. So rev-vdW-DF2 missed our pass mark (0.2 eV and 25%, with differences under 50% off and 85% right in sign). Trends between faces are barely tested. No measured case had a halogen, a precursor or a large ligand, or was on Mo or a compound.", "That check is of clean faces. Among spectators only two values were checked, water's binding among O on Ru and CO's barrier to burning among O on Rh (with 0.44 of a layer, against the measured 0.5), and the mean absolute error was 0.18 eV (20% of the mean size) in rev-vdW-DF2, 0.33 (37%) in r²SCAN+rVV10, 0.18 (21%) in optB88-vdW and 0.27 (30%) in RPBE. These are too few for a pass.", "A lower arrangement may exist. A fragment that is no step's reactant has seldom had such a start.", "Of 161 random states and tops on covered faces, a search twice as long from another seed found one lower by over 0.1 eV for 29 (18%), by 1.12 eV at most, and only a higher one for 25. It found one for 1 of the 2 that had none.", "In 14 random cases with no spin in the narrower cells, VASP's r²SCAN+rVV10 gave the saddles' heights over their two ends within 0.008 eV of this program's on average (1.0% of their mean size), and 0.04 eV at worst."], "search": "The learned potential PET-MAD relaxed 72 starts, and then 32 changes to the lowest. Some were set aside, as it bonded to a spectator (4 starts); a spectator broke up (3 starts). Another learned potential relaxed the lowest again. DFT relaxed 5 of the proposed structures.", "reaction": "NH3(g) → NH2* + 0.5 H2(g)", "its_energy_eV": {"covered": {"rev-vdW-DF2": -1.29, "r²SCAN+rVV10": -1.38, "optB88-vdW": -1.28, "RPBE": -0.66, "range": "0.72 eV, 62% of their mean size (0.10 eV without RPBE)", "signs": "agree"}, "clean": {"rev-vdW-DF2": -1.24, "r²SCAN+rVV10": -1.3, "optB88-vdW": -1.27, "RPBE": -0.73}}, "rise_from_the_clean_face_eV": {"rev-vdW-DF2": -0.04, "r²SCAN+rVV10": -0.07, "optB88-vdW": -0.01, "RPBE": 0.07, "range": "0.14 eV, of values near zero (0.06 eV without RPBE)", "signs": "differ, but only by RPBE's"}, "in_rev-vdW-DF2": {"bonded": "N to 2 Mo", "bonded_on_the_clean_face": "N to 2 Mo", "bonds_to_the_slab_Å": {"N1–Mo(s)": [2.18, 2.18]}, "own_bonds_Å": {"N1–H2": 1.03, "N1–H3": 1.03}, "bader_charge_e": -0.53, "bader_charges_e": {"N1": -1.21, "H2": 0.34, "H3": 0.34}, "work_function_eV": {"the_layer_alone": 3.87, "with_it": 3.69}, "wavenumbers_cm-1": "177 299 458 581 642 678 1472 3303 3388", "to_the_nearest_spectators_Å": ["H2–H(l) 2.44", "H3–H(l) 2.44"], "structure_Å": "N1 0.00 0.00 1.64; H2 0.80 0.21 2.24; H3 -0.80 -0.21 2.24; Mo(s) 0.51 -1.29 -0.04; Mo(s) -0.51 1.29 -0.04; H(l) 2.57 1.86 1.87; H(l) -2.57 -1.86 1.87"}, "run_times": ["a search for a fragment's layers with the learned potential PET-MAD (114 atoms): 840 s on 16 vCPUs (AMD EPYC).", "anneals by molecular dynamics, and relaxations with a learned potential, and not DFT (84 atoms): 120 s on one shared H100.", "relaxations with a learned potential, and not DFT, 2 runs (84 to 87 atoms): 2 s each on one shared H100.", "rev-vdW-DF2 relaxation of a slab in our DFT code, 9 runs (84 to 87 atoms): 75 to 242 s each on 16 vCPUs (AMD EPYC, Intel Xeon).", "rev-vdW-DF2 single point on a slab in our DFT code, with a search for lower electronic states, 4 runs (84 to 87 atoms): 33 to 390 s each on 16 vCPUs (AMD EPYC).", "a search for a fragment's poses with the learned potential PET-MAD (67 atoms): 61 s on 16 vCPUs (AMD EPYC).", "a search for a fragment's poses among spectators with the learned potential PET-MAD (87 atoms): 254 s on 16 vCPUs (AMD EPYC).", "r²SCAN+rVV10 single point on a slab in our DFT code, with a search for lower electronic states, 2 runs (84 to 87 atoms): 166 to 206 s each on 16 vCPUs (AMD EPYC).", "optB88-vdW single point on a slab in our DFT code, with a search for lower electronic states, 2 runs (84 to 87 atoms): 70 to 142 s each on 16 vCPUs (AMD EPYC, Intel Xeon).", "RPBE single point on a slab in our DFT code, with a search for lower electronic states, 2 runs (84 to 87 atoms): 44 to 57 s each on 16 vCPUs (AMD EPYC).", "rev-vdW-DF2 force constants of an adsorbate by finite differences in our DFT code (87 atoms): 369 s on 16 vCPUs (Intel Xeon)."]}